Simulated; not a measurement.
{"formula": "C10H10O2S2", "space_group": "C2/c", "property": "spin–orbit splittings at the band edges", "method": {"name": "r²SCAN with spin–orbit coupling", "program": "dft", "known_error": "In our tests on 11 semiconductors with no atom heavier than tellurium, r²SCAN's split-off energies were typically 5% under the measured ones (in Carrier and Wei, arXiv:cond-mat/0403409), while its gaps are usually too narrow, and its spin splittings have had only one test against measurement (Sakano et al., arXiv:1205.3005)."}, "notes": ["The bands, and so the gap, were made self-consistent with spin–orbit coupling, with no atom moved.", "The crystal has an inversion, which with time reversal keeps every level twofold, so no band's spins are split.", "Coordinates of k are in the reciprocal axes of the conventional cell.", "The remaining notes are on the crystal's structure and ground state.", "In a crystal of molecules, the gap in r²SCAN+rVV10 was typically 35 to 45% narrower than by G₀W₀ in our tests."], "structure": {"cell": {"a": 22.068, "b": 5.265, "c": 9.002, "beta": 111.85}, "sites": [["C", "8f", 0.0325, -0.0043, 0.2417], ["C", "8f", 0.0922, 0.2376, 0.1235], ["C", "8f", 0.0992, 0.4428, 0.0283], ["C", "8f", 0.1465, 0.0845, 0.1815], ["C", "8f", 0.1587, 0.4412, 0.0147], ["H", "8f", 0.0384, 0.1813, 0.6843], ["H", "8f", 0.0608, 0.421, 0.4717], ["H", "8f", 0.0722, 0.0098, 0.359], ["H", "8f", 0.1543, 0.0852, 0.7531], ["H", "8f", 0.1774, 0.4263, 0.4505], ["O", "8f", 0.0351, 0.2081, 0.1455], ["S", "8f", 0.2061, 0.1931, 0.1178]], "relaxed_in": "r²SCAN+rVV10", "starting_structure": "a measured one from the Crystallography Open Database"}, "values": {"r²SCAN_gap_without_the_coupling_eV": 3.72, "r²SCAN_gap_with_the_coupling_eV": 3.72, "valence_top_at": "near k = (0.17, 0, 0.42)", "conduction_bottom_at": "zone-boundary point k = (1, 0, 0)", "valence_spin_splitting_meV": 0, "valence_spin_splitting_coefficient_α_eV_Å": 0, "conduction_spin_splitting_meV": 0, "conduction_spin_splitting_coefficient_α_eV_Å": 0}, "ground_state": {"method": "r²SCAN+rVV10", "program": "dft", "energy_above_hull_meV_per_atom": 240, "magnetic_order": "none"}, "notes_on_the_results": {"notes": ["Without the coupling, the conduction edge at the zone-boundary point k = (1, 0, 0) has three levels within 268 meV. With it, the second pair of levels there lies 229 meV higher than the first, and the third 268 meV higher. The closest fit to one threefold level has a split-off energy of 3.5 meV. That doesn't count as a value, since unrelated levels can fit so small an energy by chance.", "Without the coupling, the valence edge isn't a threefold level that lies clear of the other bands, so it gets no split-off energy."]}, "run_times": {"this_property": ["r²SCAN single point, 2 runs (48 atoms): 3 s (24 k-points) and 11 s (80 k-points) on 16 vCPUs (AMD EPYC).", "r²SCAN single point with band energies, 3 runs (48 atoms, 24 k-points): from 7 s (bands at 38 k-points) to 12 s (bands at 75 k-points) on 16 vCPUs (AMD EPYC), summing to 27 s.", "r²SCAN+SOC single point with band energies (48 atoms, 24 k-points, with a search for the band edges over many further k-points): 17 s on 16 vCPUs (AMD EPYC).", "Together these used 15 vCPU-minutes."]}}